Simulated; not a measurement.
{"formula": "Pd6Cu2Sn", "space_group": "C2/m", "property": "optical response and colour of a metal", "method": {"name": "r²SCAN", "program": "dft", "known_error": "In our tests on 21 metals, its reflectance near 633 nm missed the measured one by 4 percentage points in the median, but by 19 to 28 in copper, TiN and AuAl₂, and in an earlier test by 38 in VN."}, "notes": ["The spectrum is that of independent particles, without local fields or spin–orbit coupling. The free electrons' damping isn't calculated, but taken as 0.1 eV. The transitions between bands are smeared by 0.1 eV, and their lifetimes, which would smooth peaks and dips, are left out.", "A reflectance is a flat surface's at normal incidence, and the colour is that of its mirror reflection in daylight. They and ε are means over polarisations. The film is free-standing and has that mean ε, and the sunlight is AM1.5G. The sphere is far smaller than the wavelength, and a value for a range is a mean over photon energy.", "r²SCAN puts the filled d bands of Cu too high, so any transitions from them begin too low, in a true metal by some tenths of an eV.", "The lowest plasmon is taken as the first energy at which ε₁ rises through zero with an ε₂ under 2, or under 5 if that zero is sharp."], "structure": {"cell": {"a": 8.433, "b": 4.019, "c": 8.107, "beta": 105.09}, "sites": [["Pd", "4i", 0.0051, 0, 0.3287], ["Pd", "4i", 0.3352, 0, 0.447], ["Pd", "4i", 0.339, 0, 0.1089], ["Cu", "4i", 0.3202, 0, 0.7635], ["Sn", "2a", 0, 0, 0]], "relaxed_in": "r²SCAN", "starting_structure": "a calculated one from the Alexandria database"}, "values": {"unscreened_plasma_energy_of_free_electrons_eV": 4.36, "least_unscreened_plasma_energy_over_polarisations_eV": 3.72, "polarisation_of_plasmon_and_onset": "in the direction in which the crystal conducts best", "lowest_plasmon_eV": null, "interband_onset_eV": null, "reflectance_percent": {"450 nm": 59, "550 nm": 65, "633 nm": 67, "650 nm": 67}, "permittivity_at_633_nm": {"ε1": -12, "ε2": 20}, "interband_ε2": {"0.5 eV": 78, "0.75 eV": 73, "1 eV": 52, "1.25 eV": 40, "1.5 eV": 30, "2 eV": 19, "3 eV": 9.3, "5 eV": 5.5}, "plasmonic_quality_−ε1/ε2_at_633_nm": 0.57, "colour_CIELAB": {"L*": 84, "a*": 0, "b*": 5, "C*": 5}, "sunlight_absorbed_by_an_opaque_piece_percent": 32, "daylight_through_a_10_nm_film_percent": 24, "width_of_hyperbolic_range_eV": 0.0, "absorption_of_a_small_sphere_in_water_um2_per_um3": {"400 to 700 nm": 19, "700 to 1350 nm": 3.7}, "mean_interband_ε2_from_800_to_2500_nm": 54}, "ground_state": {"method": "r²SCAN", "program": "dft", "energy_above_hull_meV_per_atom": 36, "magnetic_order": "none"}, "notes_on_the_results": {"notes": ["The free electrons' plasma energy is 4.36 eV (5.2 at 21° from c, 4.0 at 36° from a and 3.7 along b). The plasmon is given for light polarised in the direction in which the crystal conducts best. That polarisation's ε₁ first rises through zero at 7.92 eV, but with an ε₂ of 3.1 that is too damped to count as a plasmon. With such a loss a zero counts only if its width is under a fifth of its energy, and this one's width is more than that energy. That polarisation has no plasmon up to 24 eV.", "For light polarised in the direction in which the crystal conducts best, the ε₂ of the transitions between bands is already over 1 at 0.3 eV, the lowest energy that is looked at, so no onset is given.", "At 633 nm, depending on the polarisation, the reflectance runs from 66 to 68%, a contrast of 2 points.", "The absorption of a small sphere of it in water has no strong, clear peak between 0.5 and 5 eV, but rises to 74 μm² per μm³ by 5 eV. The sphere's plasmon needs ε₁ near −3.5 and a small ε₂.", "From 7.12 eV to 7.91 eV, ε₁ is negative for one polarisation and positive for another, and that is the widest of several such stretches. But to count as hyperbolic it has to be larger in size than ε₂ in both, and no such range is 0.05 eV wide. Within that stretch it comes nearest at 7.52 eV, where ε is −0.19 + 3.4i at 11° from c and 0.21 + 3.5i along b."]}, "run_times": {"this_property": ["r²SCAN single point with independent-particle optics (9 atoms, 576 k-points, 144-point k-mesh for the optics, 153 bands, k·p interpolation between the k-points): 56 s on 16 vCPUs (AMD EPYC)."]}}